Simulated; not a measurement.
{"material": "amorphous SiO₂/largely crystalline HfO₂ with an oxide layer of 75% Ag and 25% Mg", "family": "dipole layers between amorphous silica and largely crystalline hafnia", "design": {"dopant": "Mg", "codopant": "Ag", "share": 75}, "added_cations_1e14_per_cm2": {"Ag": 5.44, "Mg": 1.81}, "method": "Learned potentials made this structure. NEP89 quenched the two films, and PET-MAD relaxed them, and then, with every mass set to 25 u, melted the middle of the stack at 5000 K, held it at 3200 K for 4.5 ps, cooled it to 1400 K in 9 ps and then to 100 K, and relaxed it. r²SCAN at 500 eV (PAW, Γ point, dipole correction) then relaxed it for up to 12 steps, towards 0.12 eV/Å. Atoms tagged 0 stayed where the potentials put them, and those tagged 2 moved as one body. The undoped stacks' and crystalline oxides' values were calculated beforehand in the DFT code, with the same PAW files. A threshold shift is the vacuum step of a blank, which is the same stack with a layer of HfO₂, less this stack's.", "check_against_measurements": "This method missed its check: for six elements, differences between mean shifts were 0.32 V off, where 0.25 was allowed and predicting no change gives 0.44. That supports a large change's direction, and not its size. The other quantities are unchecked. No measured shift was compared for Ag.", "limits": "There is no silicon channel, gate metal or fixed charge, and the layer was put at the interface by hand. The potentials have no explicit long-range electrostatics. PET-MAD's energies favour large dipoles more than r²SCAN's do, so it probably exaggerates differences between layers. The slab's free faces can set its gap. The melt's height is fixed by an assumed volume for each oxide, which the added thickness mostly repeats.", "note": "This is one small glass. Its step scatters from glass to glass by 0.6 to 1.2 V, depending on the layer, so only the mean of many is a prediction. A state's shares are as the DFT code divides it among the atoms, and another division would give other shares.", "zero_of_the_shifts": "The blank only adds HfO₂ to HfO₂, which should shift nothing, yet its vacuum step lies 0.26 ± 0.05 V from that of the stack with no layer, for an unknown cause. So the zero of these shifts is unsure by about that much, and those from the blank were mostly more negative than the measured ones.", "threshold_shift_of_all_cells_V": {"mean": -0.831, "standard_error": 0.078, "cells": 123, "mean_from_the_stack_with_no_layer": -0.569}, "r2SCAN": {"vacuum_step_hafnia_less_silica_eV": -0.314, "slab_gap_eV": 2.444, "highest_filled_state_shares": {"O": 0.4, "Si": 0.01, "Hf": 0.01, "Ag": 0.57, "Mg": 0.0}, "lowest_empty_state_shares": {"O": 0.42, "Si": 0.03, "Hf": 0.03, "Ag": 0.48, "Mg": 0.03}, "threshold_shift_V": -1.104, "largest_force_left_eV_per_angstrom": 0.065, "dopants": {"Ag": {"effective_coordination_number": 3.48, "oxygen_bond_angstrom": 2.301, "share_of_its_oxygens_on_Si": 0.53, "share_of_its_oxygens_on_Hf": 0.6}, "Mg": {"effective_coordination_number": 3.42, "oxygen_bond_angstrom": 1.959, "share_of_its_oxygens_on_Si": 0.57, "share_of_its_oxygens_on_Hf": 0.57}}, "Si_O_Si_bridges": 43, "oxygens_on_one_Si": 10, "O_O_bonds": 0}, "structure_from_the_learned_potentials": {"cell_angstrom": [10.5, 10.5, 28.0], "elements": "O O O O O O Si O O O O O Si Si O O Si O O Si O O Si Si O O O Si O Si Si O O O O O Si O O O Si O O Si Si Si O Si Si Si Si Si O O Si Si O O O O O Si O O Si O O O O O O O Hf O Hf Hf O Hf Hf Hf O Hf O O O O O O O Hf Hf O Hf Hf O O O O Hf O O O Hf O O O O Hf O O O O O Hf O O O Hf Hf Hf O Hf O O O Hf Hf O O O O O O O O O O Hf Hf O O O Hf O Ag Mg O O O Ag Ag Ag Mg O Ag O Ag", "tags": "1101110100001111010000111111010101100110101000101111100111111001100000012111212122221221212121112122112121121112211121111222212211221222212111221111111111111", "positions_angstrom": [[8.493, 4.734, 12.214], [4.632, 1.577, 10.365], [5.738, 10.232, 6.131], [1.641, 6.923, 19.354], [4.134, 3.923, 11.289], [4.913, 2.144, 13.13], [6.43, 6.566, 7.359], [2.317, 5.735, 10.935], [1.25, 0.537, 7.244], [0.655, 1.933, 5.123], [3.642, 8.702, 6.569], [6.142, 5.999, 8.881], [3.483, 6.227, 14.768], [5.272, 7.175, 9.862], [10.056, 1.307, 8.902], [8.783, 8.656, 11.085], [0.728, 7.141, 7.76], [2.251, 1.885, 9.261], [9.621, 7.134, 5.213], [8.644, 1.46, 8.098], [10.139, 5.967, 7.517], [3.02, 0.403, 5.451], [3.661, 5.385, 11.718], [0.541, 1.891, 13.369], [7.049, 9.322, 12.952], [0.253, 3.458, 12.869], [0.873, 9.275, 11.649], [3.187, 9.276, 14.751], [0.461, 9.756, 5.018], [7.282, 9.295, 11.355], [0.999, 1.764, 8.28], [4.816, 6.427, 11.203], [2.16, 6.698, 7.108], [0.825, 7.112, 9.372], [6.563, 2.895, 11.302], [4.944, 6.432, 6.644], [1.363, 0.512, 5.627], [7.667, 2.332, 9.042], [1.31, 2.148, 14.777], [7.773, 0.113, 7.872], [3.5, 0.85, 9.492], [8.379, 9.39, 5.701], [4.867, 5.676, 15.48], [7.14, 9.61, 6.758], [4.124, 10.233, 6.508], [3.674, 7.267, 7.28], [1.528, 1.23, 12.242], [10.28, 2.947, 6.108], [0.79, 6.052, 10.605], [10.104, 8.358, 11.992], [2.126, 10.257, 11.926], [7.668, 1.937, 10.628], [1.67, 9.092, 15.327], [0.056, 8.493, 7.164], [9.87, 8.713, 5.712], [4.986, 2.585, 11.604], [9.65, 1.167, 13.637], [0.067, 6.821, 11.831], [3.478, 5.51, 13.298], [9.739, 8.57, 13.554], [10.48, 4.643, 10.462], [9.252, 5.818, 6.161], [8.962, 2.128, 6.646], [6.208, 8.422, 10.382], [9.709, 3.833, 11.683], [9.746, 4.379, 5.517], [3.961, 7.389, 8.875], [6.796, 8.162, 7.422], [7.65, 5.815, 6.566], [4.055, 0.388, 8.002], [0.745, 3.134, 7.424], [2.951, 10.194, 10.508], [5.149, 6.677, 21.452], [8.902, 6.735, 15.674], [5.156, 0.55, 17.453], [8.553, 5.77, 17.512], [5.149, 2.793, 22.925], [6.85, 8.389, 18.758], [3.399, 4.089, 22.555], [0.026, 8.408, 18.975], [1.649, 2.794, 22.927], [6.9, 9.34, 22.553], [10.399, 0.31, 21.167], [6.899, 2.839, 20.971], [9.264, 9.826, 15.917], [5.152, 8.045, 22.923], [5.149, 10.485, 22.977], [1.678, 9.458, 18.658], [3.397, 2.838, 20.97], [1.736, 5.739, 17.522], [3.399, 9.339, 22.553], [5.164, 4.199, 19.062], [6.897, 4.089, 22.555], [10.409, 3.06, 18.858], [8.838, 9.502, 18.799], [10.388, 4.651, 17.046], [3.399, 0.311, 21.163], [6.852, 9.811, 17.25], [8.647, 6.675, 21.453], [10.403, 8.09, 20.966], [8.644, 6.974, 19.197], [8.594, 1.652, 19.301], [10.4, 9.337, 22.554], [1.607, 1.791, 19.34], [3.4, 5.562, 21.166], [6.78, 7.076, 17.298], [5.19, 1.651, 19.274], [1.649, 6.675, 21.451], [3.586, 1.827, 17.228], [10.016, 1.946, 17.139], [8.693, 4.219, 18.995], [8.65, 8.044, 22.924], [8.649, 10.486, 22.982], [6.902, 3.134, 18.825], [6.923, 4.575, 17.241], [3.041, 9.857, 13.21], [10.4, 2.837, 20.973], [8.511, 0.538, 17.509], [10.336, 8.236, 15.483], [3.323, 3.038, 18.821], [0.199, 7.349, 17.3], [5.15, 1.426, 21.452], [3.4, 8.088, 20.968], [1.649, 5.235, 22.978], [5.149, 5.235, 22.98], [5.122, 5.68, 17.616], [1.649, 1.425, 21.454], [8.65, 2.794, 22.928], [6.86, 1.802, 17.226], [5.193, 6.984, 19.328], [8.646, 5.235, 22.981], [6.898, 5.561, 21.165], [3.851, 7.803, 14.514], [6.903, 8.09, 20.967], [1.649, 8.044, 22.922], [6.902, 0.313, 21.165], [1.65, 10.485, 22.98], [3.322, 8.316, 18.927], [10.398, 4.089, 22.557], [3.436, 7.082, 17.414], [4.926, 9.504, 18.761], [4.154, 10.098, 15.771], [8.651, 1.427, 21.456], [10.397, 5.562, 21.167], [8.488, 5.749, 13.963], [0.088, 3.205, 15.765], [2.026, 5.996, 15.439], [9.111, 2.421, 11.161], [7.37, 0.356, 10.844], [1.555, 0.556, 16.962], [5.554, 3.844, 14.426], [6.4, 7.869, 14.763], [8.569, 10.173, 13.965], [1.554, 4.256, 18.966], [3.558, 2.01, 14.88], [3.38, 4.531, 17.369], [7.376, 5.237, 10.503]]}, "structure_after_r2SCAN": {"cell_angstrom": [10.5, 10.5, 28.0], "elements": "O O O O O O Si O O O O O Si Si O O Si O O Si O O Si Si O O O Si O Si Si O O O O O Si O O O Si O O Si Si Si O Si Si Si Si Si O O Si Si O O O O O Si O O Si O O O O O O O Hf O Hf Hf O Hf Hf Hf O Hf O O O O O O O Hf Hf O Hf Hf O O O O Hf O O O Hf O O O O Hf O O O O O Hf O O O Hf Hf Hf O Hf O O O Hf Hf O O O O O O O O O O Hf Hf O O O Hf O Ag Mg O O O Ag Ag Ag Mg O Ag O Ag", "tags": "1101110100001111010000111111010101100110101000101111100111111001100000012111212122221221212121112122112121121112211121111222212211221222212111221111111111111", "positions_angstrom": [[8.468, 4.681, 12.106], [4.617, 1.447, 10.398], [5.738, 10.232, 6.131], [1.401, 6.768, 19.197], [4.196, 3.838, 11.186], [4.848, 2.091, 13.126], [6.43, 6.566, 7.359], [2.341, 5.609, 10.777], [1.25, 0.537, 7.244], [0.655, 1.933, 5.123], [3.642, 8.702, 6.569], [6.142, 5.999, 8.881], [3.29, 6.086, 14.637], [5.244, 7.133, 9.866], [10.058, 1.299, 8.89], [8.691, 8.453, 10.985], [0.728, 7.141, 7.76], [2.264, 1.899, 9.242], [9.621, 7.134, 5.213], [8.644, 1.46, 8.098], [10.139, 5.967, 7.517], [3.02, 0.403, 5.451], [3.646, 5.268, 11.63], [0.458, 1.819, 13.304], [6.986, 9.27, 12.867], [0.201, 3.41, 12.848], [0.712, 9.248, 11.505], [3.003, 9.128, 14.612], [0.461, 9.756, 5.018], [7.252, 9.216, 11.287], [0.999, 1.764, 8.28], [4.795, 6.357, 11.191], [2.16, 6.698, 7.108], [0.812, 7.092, 9.366], [6.575, 2.755, 11.347], [4.944, 6.432, 6.644], [1.363, 0.512, 5.627], [7.66, 2.324, 9.041], [1.206, 2.025, 14.725], [7.773, 0.113, 7.872], [3.468, 0.812, 9.483], [8.379, 9.39, 5.701], [4.657, 5.567, 15.387], [7.14, 9.61, 6.758], [4.124, 10.233, 6.508], [3.674, 7.267, 7.28], [1.409, 1.172, 12.144], [10.28, 2.947, 6.108], [0.806, 5.977, 10.553], [10.026, 8.242, 11.894], [1.982, 10.19, 11.818], [7.684, 1.858, 10.616], [1.485, 8.95, 15.191], [0.056, 8.493, 7.164], [9.87, 8.713, 5.712], [4.986, 2.488, 11.602], [9.537, 1.146, 13.586], [0.118, 6.736, 11.807], [3.348, 5.321, 13.189], [9.622, 8.475, 13.436], [10.48, 4.577, 10.402], [9.252, 5.818, 6.161], [8.962, 2.128, 6.646], [6.138, 8.402, 10.337], [9.702, 3.781, 11.626], [9.746, 4.379, 5.517], [3.961, 7.389, 8.875], [6.796, 8.162, 7.422], [7.65, 5.815, 6.566], [4.055, 0.388, 8.002], [0.745, 3.134, 7.424], [2.827, 10.143, 10.411], [4.9, 6.524, 21.296], [8.643, 6.662, 15.545], [4.93, 0.393, 17.293], [8.307, 5.609, 17.371], [4.9, 2.64, 22.769], [6.609, 8.242, 18.616], [3.15, 3.936, 22.399], [-0.214, 8.256, 18.829], [1.4, 2.641, 22.771], [6.651, 9.187, 22.397], [10.15, 0.157, 21.011], [6.65, 2.686, 20.815], [9.082, 9.699, 15.798], [4.903, 7.892, 22.767], [4.9, 10.332, 22.821], [1.431, 9.305, 18.513], [3.148, 2.685, 20.814], [1.494, 5.59, 17.362], [3.15, 9.187, 22.397], [4.925, 4.044, 18.923], [6.648, 3.936, 22.399], [10.165, 2.905, 18.709], [8.602, 9.347, 18.658], [10.135, 4.523, 16.853], [3.15, 0.158, 21.007], [6.632, 9.65, 17.102], [8.398, 6.522, 21.297], [10.154, 7.937, 20.81], [8.409, 6.817, 19.042], [8.342, 1.498, 19.151], [10.15, 9.184, 22.398], [1.357, 1.64, 19.178], [3.151, 5.409, 21.01], [6.542, 6.923, 17.166], [4.959, 1.497, 19.118], [1.4, 6.522, 21.295], [3.348, 1.665, 17.085], [9.754, 1.81, 16.984], [8.448, 4.069, 18.833], [8.401, 7.891, 22.768], [8.4, 10.333, 22.826], [6.652, 2.974, 18.67], [6.674, 4.415, 17.078], [2.88, 9.756, 13.091], [10.151, 2.684, 20.817], [8.275, 0.387, 17.378], [10.153, 8.114, 15.368], [3.077, 2.882, 18.668], [-0.022, 7.198, 17.149], [4.901, 1.273, 21.296], [3.151, 7.936, 20.812], [1.4, 5.082, 22.822], [4.9, 5.082, 22.824], [4.87, 5.533, 17.498], [1.4, 1.272, 21.298], [8.402, 2.642, 22.772], [6.627, 1.648, 17.06], [4.941, 6.839, 19.18], [8.396, 5.082, 22.825], [6.649, 5.408, 21.009], [3.64, 7.654, 14.333], [6.654, 7.937, 20.811], [1.4, 7.891, 22.766], [6.653, 0.16, 21.009], [1.401, 10.332, 22.824], [3.076, 8.172, 18.775], [10.149, 3.936, 22.401], [3.19, 6.938, 17.265], [4.686, 9.35, 18.596], [3.979, 9.941, 15.62], [8.402, 1.274, 21.3], [10.148, 5.409, 21.011], [8.282, 5.638, 13.862], [-0.167, 3.048, 15.596], [1.823, 5.845, 15.282], [9.13, 2.356, 11.121], [7.444, 0.265, 10.761], [1.304, 0.424, 16.814], [5.584, 3.754, 14.467], [6.293, 7.724, 14.779], [8.48, 10.11, 13.874], [1.292, 4.107, 18.794], [3.473, 1.989, 14.809], [3.14, 4.381, 17.234], [7.366, 5.124, 10.399]]}, "run_times": ["melt and quench of 2 cells with the learned potential PET-MAD, 64 runs (157 atoms): 2,581 to 6,597 s each on 4 vCPUs (AMD EPYC, Intel Xeon).", "r²SCAN relaxation, 125 runs (157 atoms): 120 to 1,118 s each on 16 vCPUs (AMD EPYC, Intel Xeon).", "HSE06 single point, 4 runs (157 atoms): 373 to 488 s each on 16 vCPUs (AMD EPYC)."]}